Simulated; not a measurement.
{"formula": "Ba2CeAg2S5", "space_group": "C2/m", "property": "spin–orbit splittings at the band edges", "method": {"name": "r²SCAN with spin–orbit coupling", "program": "dft", "known_error": "In our tests on 11 semiconductors with no atom heavier than tellurium, r²SCAN's split-off energies were typically 5% under the measured ones (in Carrier and Wei, arXiv:cond-mat/0403409), while its gaps are usually too narrow, and its spin splittings have had only one test against measurement (Sakano et al., arXiv:1205.3005)."}, "notes": ["The bands, and so the gap, were made self-consistent with spin–orbit coupling, with no atom moved.", "The crystal has an inversion, which with time reversal keeps every level twofold, so no band's spins are split.", "Coordinates of k are in the reciprocal axes of the conventional cell.", "The remaining notes are on the crystal's structure and ground state.", "r²SCAN leaves the 4f electron of trivalent Ce at the Fermi level, which can make an insulator a metal. A partly filled 4f shell has several states in r²SCAN, and a calculation can end in one that is up to 0.1 eV per atom above the lowest.", "r²SCAN+rVV10 puts Cu's and Ag's filled d levels too high, so such a compound's gap is typically 0.6 to 1.1 eV too narrow, and can close."], "caution": "The crystal's structure or ground state is in some doubt; see the notes after the results.", "values": {"r²SCAN_gap_without_the_coupling_eV": 0.46, "r²SCAN_gap_with_the_coupling_eV": 0.32, "valence_top_at": "Γ", "conduction_bottom_at": "near k = (0.17, 0.5, 0)", "valence_spin_splitting_meV": 0, "valence_spin_splitting_coefficient_α_eV_Å": 0, "conduction_spin_splitting_meV": 0, "conduction_spin_splitting_coefficient_α_eV_Å": 0}, "structure": {"cell": {"a": 13.86, "b": 4.206, "c": 9.842, "beta": 118.6}, "sites": [["Ag", "4i", 0.4234, 0, 0.6842], ["Ba", "4i", 0.168, 0, 0.7192], ["Ce", "2a", 0, 0, 0], ["S", "2d", 0, 0.5, 0.5], ["S", "4i", 0.1669, 0, 0.2939], ["S", "4i", 0.3898, 0, 0.0573]], "relaxed_in": "r²SCAN+rVV10", "starting_structure": "a calculated one, made by putting other elements into a structure from the Materials Project or the Crystallography Open Database and relaxing it with the learned potential PET-OMat"}, "ground_state": {"method": "r²SCAN+rVV10", "program": "dft", "energy_above_hull_meV_per_atom": 0, "magnetic_order": "none"}, "notes_on_the_results": {"notes": ["Without the coupling, the conduction edge at the zone-boundary point k = (0.5, 0.5, 0) has three levels within 110 meV. With it, the second pair of levels there lies 212 meV higher than the first, and the third 322 meV higher. The closest fit to one threefold level has a split-off energy of 254 meV. That doesn't count as a value, since they may be unrelated f levels of Ce.", "Without the coupling, the valence edge isn't a threefold level that lies clear of the other bands, so it gets no split-off energy.", "The remaining notes are on the crystal's structure and ground state.", "Its Ce comes out tetravalent, with no moment, which is doubtful in a compound without N, O, F or Cl: in our tests Ce was trivalent in all 30 such compounds that had a gap and a measured structure, though most of their formulas ask for that. So the real crystal, if it exists, may have moments on Ce, and then a narrower gap or none, whatever the method's usual error."]}, "run_times": {"this_property": ["r²SCAN single point, 2 runs (10 atoms): 9 s (48 k-points) and 12 s (144 k-points) on 4 vCPUs.", "r²SCAN single point with band energies, 2 runs (10 atoms, 108 k-points): 13 s (bands at 141 k-points) and 20 s (bands at 37 k-points) on 4 vCPUs.", "r²SCAN+SOC single point with band energies (10 atoms, 81 k-points, with a search for the band edges over many further k-points): 15 s on 16 vCPUs (AMD EPYC).", "Together these used 7.6 vCPU-minutes."]}}